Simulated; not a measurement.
{"formula": "Dy2Au2Sn", "space_group": "P4_2/mnm", "property": "electric field gradients and quadrupole couplings", "method": {"name": "r²SCAN", "program": "our DFT code", "known_error": "These runs use's own PAW data, which differ from the ground state's."}, "notes": ["The gradients are for atoms at rest. Vzz is the tensor's principal value of largest size. A coupling is the size of eQVzz/h, for the isotope's tabulated quadrupole moment Q (Stone, IAEA, INDC(NDS)-0833, 2021). A site's number counts its element's sites in the structure's order.", "Spin–orbit coupling is left out, which can move the gradients at and beside Au and Sn. In our tests it moved some heavy elements' by next to nothing, and Bi's in Bi₂Se₃ by over half.", "In our tests on five metals of lanthanides with 4f in the core, each relaxed in both codes, our DFT code's and VASP's gradients at atoms other than the lanthanide and Pt differed by up to a quarter, and small ones and their asymmetries by more.", "Any hyperfine field from the 4f moments of Dy is left out.", "The remaining notes are on the crystal's structure and ground state.", "Dy is calculated as trivalent, with its 4f electrons held in the core, so their moment and levels are left out. Its PAW file is pslibrary's, regenerated with an added f projector that was set by agreement with VASP.", "The ground state's values with spin–orbit coupling are our DFT code's without it, plus the changes that VASP finds in r²SCAN, since our DFT code can't add it with our PAW files that hold 4f electrons in the core."], "caution": "Some of these results are doubtful; see the notes after them.", "structure": {"cell": {"a": 7.846, "c": 7.503}, "sites": [["Dy", "4f", 0.1608, 0.1608, 0], ["Dy", "4g", 0.3196, 0.6804, 0], ["Au", "8j", 0.3725, 0.3725, 0.2289], ["Sn", "4d", 0, 0.5, 0.25]], "relaxed_in": "r²SCAN", "starting_structure": "a calculated one from the Materials Project"}, "values": {"sites": {"Dy1": {"Vzz_1e21_V_per_m2": null}, "Dy2": {"Vzz_1e21_V_per_m2": null}, "Au": {"Vzz_1e21_V_per_m2": -10.3, "asymmetry": 0.03, "Vzz_axis": "at right angles to c (towards a neighbouring Au)", "isotope": "197Au", "quadrupole_coupling_size_MHz": 136, "highest_NQR_line_MHz": 68.0}, "Sn": {"Vzz_1e21_V_per_m2": 3.85, "asymmetry": 0.0}}}, "ground_state": {"method": "r²SCAN", "program": "our DFT code", "energy_above_hull_meV_per_atom": 40, "magnetic_order_without_4f_moments": "none"}, "notes_on_the_results": {"notes": ["In 10²¹ V/m², Vzz comes out as +12.1 (asymmetry 0.94) at Dy1 and −13.9 (asymmetry 0.80) at Dy2. That isn't given as a value, since the 4f electrons are frozen as a round shell, which leaves out their own gradient.", "Among the atoms of Au, Vzz lies along 4 different directions.", "By Löwdin's projections in our DFT code, Au's d orbitals hold 9.56 electrons, and dxy + dx²−y² − (dxz + dyz)/2 − dz² is +0.01, with z along the axis of Vzz. These counts move charge from anions to cations, so they compare only between sites with like neighbours, and to about 0.03 electron. A positive imbalance makes Vzz more positive, but uneven p orbitals, which aren't counted, often outweigh it.", "The gradient at Au is less sure than the known error says. Those of linear gold(I) were 11 to 38% too small, and those of square-planar gold(III) up to 1.9 mm/s off, most of all where the measured one is near zero.", "At Sn, a coarser mesh of k-points may change the gradient by up to a quarter, or by 0.04 × 10²¹ V/m² where it is small.", "Where the asymmetry is near 1, Vzz's sign and axis say little.", "The remaining notes are on the crystal's structure and ground state.", "Learned potentials relaxed some other structures of this formula and put them higher, and DFT didn't calculate them, so one may still be lower."]}, "run_times": {"this_property": ["Our DFT code, r²SCAN single point with electric field gradients (20 atoms, 384 k-points): 3.6 min on 4 vCPUs (Intel Xeon).", "Our DFT code, r²SCAN single point with electric field gradients on a coarser k-mesh as a check (20 atoms, 200 k-points): 42 s on 4 vCPUs (Intel Xeon).", "Our DFT code, r²SCAN single point (20 atoms, 200 k-points): 19 s on 16 vCPUs (AMD EPYC).", "Together these used 22 vCPU-minutes."]}}